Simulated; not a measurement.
{"formula": "Y5Ni2In4", "space_group": "Pbam", "property": "Bader charges", "method": {"name": "r²SCAN, with Bader's analysis of the density", "program": "our DFT code", "known_error": "In our tests on over 100 crystals, our DFT code's and VASP's mean charges of an element differed by 0.01 e in the median, and by about 0.3 e at most, in perchlorates, where our DFT code's match a calculation with all the electrons."}, "notes": ["Sites are numbered by element in the order of the structure's list, and are given only where an element's atoms differ by 0.05 e or more.", "A Bader charge is not an oxidation state: in a salt it's usually smaller, and in an alloy it also counts how the atoms share the space.", "Our own script averages the atoms' charges, and gives any maximum of the density on a bond between two like atoms of a non-metal or metalloid to those atoms.", "Electrons between the atoms, as in an electride, count as an atom's unless the density has a maximum there."], "values": {"mean_charges_e": {"Y": 1.49, "Ni": -1.42, "In": -1.15}, "charges_of_unlike_sites_e": {"Y1": 1.41, "Y2": 1.44, "Y3": 1.57, "In1": -1.05, "In2": -1.25}, "mean_basin_volumes_Å3": {"Y": 17.2, "Ni": 22.1, "In": 31.7}}, "structure": {"cell": {"a": 7.958, "b": 17.893, "c": 3.608}, "sites": [["Y", "2a", 0, 0, 0], ["Y", "4g", 0.1151, 0.4129, 0], ["Y", "4g", 0.2428, 0.2216, 0], ["Ni", "4h", 0.0216, 0.3045, 0.5], ["In", "4h", 0.0744, 0.8473, 0.5], ["In", "4h", 0.2076, 0.5705, 0.5]], "relaxed_in": "r²SCAN", "starting_structure": "a calculated one from the Materials Cloud three-dimensional crystals database, as copied in the data set Massive Atomic Diversity"}, "ground_state": {"method": "r²SCAN", "program": "our DFT code", "energy_above_hull_meV_per_atom": 3, "magnetic_order": "none"}, "run_times": {"this_property": ["Our DFT code, r²SCAN single point with Bader charges (22 atoms, 180 k-points): 33 s on 16 vCPUs (AMD EPYC)."]}}